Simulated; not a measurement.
{"film": "amorphous In–Sn–Zn oxide (In:Sn:Zn = 3:1:2)", "defect": "an oxygen vacancy", "series": "Oxygen vacancies in amorphous In–Sn–Zn oxide (In:Sn:Zn = 3:1:2), from site to site", "method": "Plane-wave PAW DFT in our DFT code, at the one k-point (¼, ¼, ¼) and at the film's own fixed lattice. r²SCAN found the structures, with the middle of a smooth cutoff at 330 eV in the searches and then at 540 eV. HSE06, DD-PBE0 and HISS are single points at those structures, at 510 eV. DD-PBE0 has 1/ε∞ = 0.251 of exact exchange, by the film's calculated ε∞, and HISS is a double range-separated hybrid. An even number of electrons was relaxed without spin, and then tested for a lower magnetic state in r²SCAN, but in the hybrids only at saddles with a narrow gap. \"HSE06, relaxed\" is no single point, but has each structure converged again in HSE06. At each charge DFT relaxed starting structures about the site, and for a full shell that stayed there a learned potential proposed more. The lowest form at the site was taken, which needn't be the lowest in the cell. Where hops were searched, it then settled, step by step, into any lower minimum that it reaches with its electrons kept, either over less than 0.2 eV or, if that minimum is no hop away, by a way no higher than its lowest hop. Values are for the settled form unless they say otherwise. A vacancy lies at that O site of the perfect film which is left over when all O are matched to those by the least movement, so it can move while trapped electrons stay on some of the same metals. An ionised one often settles at another site, and its main level then includes that move. Annealing, which wasn't done, would let an ionised one find lower sites and the glass close up further about it, and so raise its levels. Where no other start held two electrons, some moved metals or an O by 1 to 3 Å to make room for them, and how fast such a form arises is unknown. A formation energy has the Fermi level at the conduction edge, counts O from ½O₂ and H from ½H₂ at rest, and has Kumagai and Oba's correction for a charge's images. A level (q/q′) is the Fermi level at which those charges tie. Levels are counted from the same method's conduction edge in the perfect cell, with its atoms at rest, so a negative one is in the gap and a positive one in the band. That edge is at Γ, from a 2×2×2 mesh. Electrons that spread over more than a quarter of the atoms are the band's, and give no value. Atoms' shares and charges, lengths and harmonic wavenumbers are r²SCAN's. A free energy adds the ideal gas and three modes for each atom that comes or goes, and no other change in the film's vibrations or edges. To see whether the glass itself had relaxed, each full shell's form was undone, with any missing O put back in the best of up to 25 holes. A form one hop away wasn't, and may include such a gain. It's the end of one of the lowest few hops, and others may end lower. A metal counts as bonded to O and to H within 2.65 and 2.45 Å for In, 2.6 and 2.35 Å for Sn and 2.5 and 2.25 Å for Zn. A bond to O is broken or made if it passes that by 0.15 Å on both sides. Coordinates are in Å from the O, the vacant site, the H or the middle of two H.", "film's_making": "The film is modelled by 6 cubic and periodic cells of 145 atoms, with no surface and no hydrogen of their own. They're fully oxidised (In at +3, Sn at +4, Zn at +2), so no cation dopes them, and they have no carriers. A learned potential cooled each from a melt, at 30 K/ps from 1,900 to 700 K, at no pressure. Its cations began mixed at random, and cells so small can't show whether they would separate. r²SCAN relaxed the cells to zero pressure, though a cube keeps a shear stress, mostly of 1 to 2 GPa, and aged them: it put a vacancy (neutral, and +2) or a proton at each O, or a hydride beside each metal atom, relaxed, undid that and relaxed again, and kept forms that were over 0.04 eV lower with no O–O or metal–metal bond. A wider search can still find lower ones. A sputtered or ALD film isn't made so, and its structure may differ.", "known_errors": "A random sample of defects was repeated, across some tens of amorphous oxides of In or Sn with various other cations. At the same structures, 34 r²SCAN levels differed in VASP by 0.03 eV, and 70 formation energies by 0.05 (root mean squares; 2 and 4% of the gap). From each method's conduction edge, 136 levels lay on average 0.53 eV higher in r²SCAN than in the RPA with G₀W₀'s edge, and 0.38 higher in HSE06 (20 and 14% of G₀W₀'s gap). DD-PBE0's and HISS's differed from the RPA's by 2 and 4% of it (root mean squares), though their gaps are 19 and 23% wider. None of those was a one-electron level, or that of a hydroxyl's own search. The following tests are of the same methods in amorphous In–Ga–Zn oxides, and not in this film. At 34 sites r²SCAN's search was repeated with twice the effort and another seed. Of their 60 forms, 49 kept their energy within 0.05 eV. Seven came out lower, by up to 0.4 eV (about 30% of r²SCAN's gap), and four higher, by up to 0.75. Forms in five compositions were relaxed again in cells eight times as large, in r²SCAN at the lower cutoff and with no new search. Some bare vacancies then gave their electrons to the band, and fell by 0.4 to 1.5 eV (30% of r²SCAN's gap or more), so the small cell can hold forms that a film wouldn't. They were all three neutral ones whose filled level lay within 0.3 eV of the conduction edge, three of 13 from there to 0.7, and seven of nine at +1 within 0.6, but none of 13 deeper forms. With electrons kept at the defect, 39 levels moved by 0.05 eV (root mean square; 4% of that gap), and 81 formation energies by 0.06, but 20 others, in which more than five atoms move over 0.5 Å, by 0.18 (15%). Where the ionised vacancy barely stays at its site, how far it settles depends on the search. ", "lab_check": "Nothing that this method gives for defects in this film has been checked against measurements. Against six measured amorphous oxides with Sn or Mg, HSE06's gaps were on average 31% too narrow, and HISS's and DD-PBE0's 12 and 15% off (root mean squares). What follows is of the same method in oxides of In, Ga and Zn alone. We found no measured thermodynamic level or formation energy of this defect in an amorphous film, so those and their trends with composition are unchecked. In crystalline ZnO, each method makes the vacancy deep, with no stable +1 charge, as is observed. Its filled level's depth there was 32% (1.0 eV) less than its absorption peak's energy in HSE06, which misses our bar of 0.8 eV, and 9 to 11% less in DD-PBE0 and HISS. With no bar set, 53 neutral vacancies' filled levels in amorphous InGaZnO₄ were compared with the mean optical depths of states in two sorts of transistor, which were put down to vacancies only by comparison with DFT. On average HSE06's were 17 and 31% too shallow, DD-PBE0's 36 and 13% too deep, and HISS's within 15%. HSE06's gap of amorphous InGaZnO₄ is 21% under measured ones, and DD-PBE0's and HISS's are 8 to 9% over.", "cell": {"atoms": "In30 Sn10 Zn20 O85", "side_Å": 12.26, "film's_density_g/cm³": 6.55}, "site": "cell 1, site 123 (In3), an O that was chosen at random, apart from its cell's others", "that_O_in_the_perfect_film": {"its_metals_(and_how_many_O_each_has)": "In at 2.02 Å (5 O), In at 2.04 Å (4 O), In at 2.05 Å (5 O)", "Bader_charge_e": -1.26, "electron's_potential_energy_over_the_mean_at_O_eV": -0.04, "atoms_within_3.5_Å_xyz": "O 0.00 0.00 0.00; In 0.09 -0.24 2.00; In 1.69 -0.44 -1.06; In -1.12 1.67 -0.43; O -0.90 -2.10 1.65; O -0.47 1.11 -2.55; O -2.18 -1.22 -1.42; O 0.66 2.81 -0.69; O 1.23 1.64 2.28; O 2.93 -1.23 0.35; O 1.05 -1.58 -2.63; Sn -1.88 -2.69 -0.03; O -1.46 2.56 1.47; O -2.63 0.10 2.02; In -0.90 -0.94 -3.21; O 2.32 0.86 -2.47"}, "cell's_gap_eV": {"r²SCAN": 1.01, "HSE06": 2.08, "DD-PBE0": 2.78, "HISS": 2.98, "HSE06, relaxed": 2.16}, "calculated_static_permittivity_in_the_correction": 14.7, "charges": [{"charge": "+2", "starting_structures": "28, of which 4 went to another place or bonding", "has_settled_at_another_O_site": {"its_metals_(and_how_many_O_each_has)": "Zn at 2.06 Å (4 O), In at 2.13 Å (6 O), In at 2.15 Å (5 O)", "Bader_charge_e": -1.28, "electron's_potential_energy_over_the_mean_at_O_eV": 0.86}, "from_the_chosen_site_Å": 3.31, "film's_change": {"furthest_move": "O by 3.34 Å", "move_over_0.5_Å": "1 O", "bonds_broken": "2 In–O and 1 Zn–O", "bonds_made": "2 In–O and 1 Zn–O"}, "atoms_within_3.5_Å_xyz": "O 1.39 -1.83 -0.22; O -1.82 -0.51 1.46; In -2.25 -0.51 -0.62; In 0.19 -0.37 2.42; Zn -0.86 2.41 0.27; O 1.06 2.30 -0.51; O -0.08 1.85 1.99; O 2.13 0.23 1.87; O -2.23 1.65 -0.87; O -1.25 -2.38 -1.13; In 2.97 -0.33 -0.07; Zn 1.87 2.15 1.39; In 1.51 1.55 -2.47; O 2.63 -0.12 -2.04; Sn 0.74 -2.67 -2.00", "formation_energy_eV": {"r²SCAN": 1.35, "HSE06": 1.54, "DD-PBE0": 2.17, "HISS": 2.73, "HSE06, relaxed": 1.6}, "of_which_the_images'_correction_in_r²SCAN_eV": 0.4, "formation_energy_at_the_chosen_site,_before_it_settles_eV": {"r²SCAN": 2.26, "HSE06": 2.39, "DD-PBE0": 3.02, "HISS": 3.54}}, {"charge": "+1", "starting_structures": "6, of which 2 gave electrons to the conduction band", "trapped_electrons": {"of_the_highest_filled_level": "In with 5 O has 8% (and gains 0.16 e), In with 5 O has 7% (and gains 0.15 e)", "closest_of_those_metals": "In–In at 3.13 Å, against 3.32 in the perfect film"}, "film's_change": {"furthest_move": "Zn by 1.16 Å", "move_over_0.5_Å": "1 Zn, 1 In and 4 O", "bonds_broken": "1 Sn–O and 3 Zn–O", "bonds_made": "3 In–O and 1 Zn–O"}, "trapped_electrons'_Kohn–Sham_level_eV": {"DD-PBE0": -0.5, "HISS": -0.11, "HSE06, relaxed": -0.49}, "formation_energy_eV": {"DD-PBE0": 3.44, "HISS": 3.93, "HSE06, relaxed": 3.1}, "of_which_the_images'_correction_in_r²SCAN_eV": 0.05}, {"charge": "0", "starting_structures": "33", "trapped_electrons": {"of_the_highest_filled_level": "In with 4 O has 14% (and gains 0.56 e), In with 4 O has 10% (and gains 0.34 e), In with 4 O has 8% (and gains 0.23 e)", "closest_of_those_metals": "In–In at 2.90 Å, against 3.32 in the perfect film"}, "film's_change": {"furthest_move": "In by 0.94 Å", "move_over_0.5_Å": "1 In and 1 O", "bonds_broken": "1 In–O", "bonds_made": "3 In–O and 2 Zn–O"}, "atoms_within_3.5_Å_xyz": "In 1.35 -0.11 -0.89; In -1.54 0.94 0.00; In 0.34 -0.30 1.83; O 0.99 2.11 -0.57; O -2.13 -1.03 -1.14; O -0.45 1.00 -2.52; O -1.04 -2.00 1.70; O 0.81 -1.61 -2.20; O 2.82 -0.99 0.35; O 1.35 1.58 2.34; O -2.79 0.23 1.74; O -1.48 2.53 1.52; Sn -1.94 -2.75 0.03", "trapped_electrons'_Kohn–Sham_level_eV": {"r²SCAN": -0.49, "HSE06": -1.06, "DD-PBE0": -1.72, "HISS": -1.6, "HSE06, relaxed": -1.12}, "formation_energy_eV": {"r²SCAN": 2.83, "HSE06": 2.64, "DD-PBE0": 2.66, "HISS": 3.13, "HSE06, relaxed": 2.64}}], "level_(+2/0)_from_the_conduction_edge_eV": {"r²SCAN": 0.74, "HSE06": 0.55, "DD-PBE0": 0.24, "HISS": 0.2, "HSE06, relaxed": 0.52}, "stable_charge_at_the_conduction_edge,_before_any_hop": {"r²SCAN": "+2", "HSE06": "+2", "DD-PBE0": "+2", "HISS": "+2", "HSE06, relaxed": "+2"}, "those_methods_agree_on_it": true, "levels_with_every_charge_at_the_chosen_site_eV": {"(+2/0)": {"r²SCAN": 0.28, "HSE06": 0.12, "DD-PBE0": -0.18, "HISS": -0.21}, "(+2/+1)": {"DD-PBE0": 0.42, "HISS": 0.39}, "(+1/0)": {"DD-PBE0": -0.79, "HISS": -0.8, "HSE06, relaxed": -0.46}}, "correlation_energy_U_there,_the_second_electron's_level_less_the_first's_eV": {"DD-PBE0": -1.21, "HISS": -1.19}, "repeats": [{"method": "Exact exchange with RPA correlation in our DFT code, on r²SCAN's orbitals, with a screening cutoff of 200 eV and at the same k-point and structures. The program warns of so coarse a mesh, but in one InGaZnO₄ cell a 2×2×2 one moved a level and two barriers by under 0.01 eV (about 1% of a barrier). The gap and the edge are G₀W₀'s, on r²SCAN, with a 2×2×2 mesh and a screening cutoff of 100 eV, and the images' correction is r²SCAN's.", "cell's_gap_eV": 2.34, "level_(+2/0)_from_the_conduction_edge_eV": 0.26}], "notes": ["At charge +1, in r²SCAN and HSE06, the electrons lie in the conduction band, so there is no value.", "At charge +1, in DD-PBE0, HISS and relaxed HSE06, the highest filled level lies over the conduction edge or within 0.6 eV of it, so in a larger cell the band may take its electrons.", "At charge +1, the program warns of gap_may_close in HSE06 and DD-PBE0."], "note_on_the_runs": "A run of rough relaxations has up to four, with the time of all and the steps of the longest.", "run_times": ["rough r²SCAN relaxations of a search, in our DFT code, 39 runs (144 to 145 atoms): 50 to 1,607 s each on 4 vCPUs (AMD EPYC, Intel Xeon).", "relaxations with a learned potential, and not DFT, 2 runs (144 atoms): 7 s each on one shared H100.", "r²SCAN relaxation and single point, in our DFT code, 5 runs (144 to 145 atoms): 134 to 449 s each on 8 vCPUs (AMD EPYC, Intel Xeon).", "single points in HSE06, DD-PBE0, HISS, with the search for lower states, in our DFT code, 5 runs (144 to 145 atoms): 36 to 127 s each on one H100.", "HSE06 relaxation and single point, in our DFT code, 5 runs (144 to 145 atoms): 21 to 53 s each on one H100.", "the molecule O₂ in each method, in our DFT code (2 atoms): 559 s on 8 vCPUs (Intel Xeon).", "r²SCAN force constants by finite differences, in our DFT code (145 atoms): 291 s on 8 vCPUs (Intel Xeon).", "single point with r²SCAN, then GW, in our DFT code (145 atoms): 37 s on one H100.", "single point with r²SCAN, then the RPA, in our DFT code, 2 runs (144 atoms): 66 to 77 s each on one H100.", "single points in r²SCAN, HSE06, DD-PBE0, HISS, with the search for lower states, in our DFT code (145 atoms): 95 s on one H100.", "single points in HSE06, with the search for lower states, in our DFT code (145 atoms): 32 s on one H100."]}